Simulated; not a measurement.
{"formula": "BaCeAlS4", "space_group": "P2_1/m", "property": "magnetic ground state among collinear orders", "method": {"name": "r²SCAN+rVV10", "program": "dft", "known_error": "On compounds of Ce, Yb and the actinides in our tests, it told rightly whether a magnet has a net moment or is an antiferromagnet in 29 of 41, and gave moments to 30 of 43 that have no magnetic order. Its competing phases and elements may have used any of our builds. Put on one zero, their energies agreed within 0.13 meV per atom in nine of ten, but about one magnetic run in fifty ended in another state."}, "notes": ["The moments are spins alone, and a site's is that within a sphere whose radius is about 0.4 of its atom's shortest bond.", "r²SCAN leaves the 4f electron of trivalent Ce at the Fermi level, which can make an insulator a metal. A partly filled 4f shell has several states in r²SCAN, and a calculation can end in one that is up to 0.1 eV per atom above the lowest.", "The moment on Ce is the spin alone, without the orbital moment, which opposes the spin and is usually larger."], "caution": "Some of these results are doubtful; see the notes after them.", "structure": {"cell": {"a": 6.617, "b": 6.629, "c": 8.496, "beta": 108}, "sites": [["Ba", "2e", 0.2355, 0.25, 0.4339], ["Ce", "2e", 0.2727, 0.25, 0.9467], ["Al", "2e", 0.7242, 0.25, 0.8142], ["S", "2e", 0.9197, 0.25, 0.643], ["S", "2e", 0.9227, 0.25, 0.0782], ["S", "4f", 0.4948, 0.5061, 0.7677]], "relaxed_in": "r²SCAN+rVV10", "starting_structure": "a calculated one from the Alexandria database"}, "values": {"magnetic_order": "antiferromagnetic", "kind_of_order_is_decided_in_this_method": true, "net_moment_μB_per_formula_unit": 0.0, "site_moments_μB": {"Ce": [0.99, -0.99]}, "list_of_orders": [{"order": "the ground state's order (spins opposed in half of the Ce–Ce pairs at 4.38 Å, half at 5.18 Å, none of the other Ce–Ce pairs at 6.62 Å, all of the bridged Ce–Ce pairs at 6.63 Å and half of the Ce–Ce pairs at 8.04 Å)", "energy_meV_per_magnetic_atom": -3.0}, {"order": "spins opposed in half of the Ce–Ce pairs at 4.38 Å, half at 5.18 Å, all of the other Ce–Ce pairs at 6.62 Å, all of the bridged Ce–Ce pairs at 6.63 Å and half of the Ce–Ce pairs at 8.04 Å", "energy_meV_per_magnetic_atom": -3.0}, {"order": "parallel spins", "energy_meV_per_magnetic_atom": 0}, {"order": "spins opposed in all of the Ce–Ce pairs at 4.38 Å, none at 5.18 Å, all of the other Ce–Ce pairs at 6.62 Å, none of the bridged Ce–Ce pairs at 6.63 Å and none of the Ce–Ce pairs at 8.04 Å", "energy_meV_per_magnetic_atom": 1.0}]}, "ground_state": {"method": "r²SCAN+rVV10", "program": "dft", "energy_above_hull_meV_per_atom": 11}, "notes_on_the_results": {"notes": ["By their coarse meshes of k-points, the list's energies can be several meV off.", "Spins are opposed in half of the Ce–Ce pairs at 4.38 Å and in half at 5.18 Å. The spins form (011) layers 2.0 to 3.1 Å apart, two up and two down.", "This is the lowest state found from 11 collinear starts. The list's distances and energies, per Ce, are from rougher runs with fewer k-points, on the structure relaxed from parallel spins. With the full k-points, and relaxed only where that promised a gain, this state lies 2.7 meV per Ce below parallel spins. Relaxing this order promised next to no gain, so its structure is the one to which the parallel start relaxed. The list leaves out further states, from 0.0 up.", "Beside the open 4f shell of trivalent Ce, the gap in r²SCAN+rVV10 usually opens at the 4f levels, and one of this size was typically a third of HSE06's in our tests."]}}